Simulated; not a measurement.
{"formula": "AgRuTeO6", "space_group": "P-31c", "property": "magnetic ground state among collinear orders", "method": {"name": "r²SCAN", "program": "dft", "known_error": "On insulators without a U in our tests, it told rightly whether a magnet has a net moment or is an antiferromagnet in 124 of 135, missed measured ordered moments by 0.4 μB on average, and gave an order to 9 of 22 that really have none. Its competing phases and elements may have used one too. Put on one zero, their energies agreed within 0.13 meV per atom in nine of ten, but about one magnetic run in fifty ended in another state."}, "notes": ["The moments are spins alone, and a site's is that within a sphere whose radius is about 0.4 of its atom's shortest bond. That holds only a third to three quarters of a 4d or 5d ion's spin.", "The values with spin–orbit coupling rest on a further run, with no atom moved and the spins started along c. All the others leave it out.", "The magnetic orders were compared without spin–orbit coupling, which is strong on Ru, and can change which is lowest."], "caution": "Some of these results are doubtful; see the notes after them.", "structure": {"cell": {"a": 5.192, "c": 10.003}, "sites": [["Ag", "2b", 0, 0, 0], ["Ru", "2c", "1/3", "2/3", 0.25], ["Te", "2d", "2/3", "1/3", 0.25], ["O", "12i", -0.0016, 0.372, 0.1432]], "relaxed_in": "r²SCAN", "starting_structure": "a calculated one from the Alexandria database"}, "values": {"magnetic_order": "antiferromagnetic", "kind_of_order_is_decided_in_this_method": true, "net_moment_μB_per_formula_unit": 0.0, "site_moments_μB": {"Ag": [0.03, -0.03], "Ru": [1.43, -1.43], "O": [0.1, -0.1]}, "with_spin_orbit": {"sizes_of_spin_moments_μB": {"Ru": 1.42}}, "without_it_on_the_same_k_points": {"sizes_of_spin_moments_μB": {"Ru": 1.43}}, "list_of_orders": [{"order": "the ground state's order (spins opposed in 2/3 of the Ru–Ru pairs at 5.19 Å and 2/3 at 5.84 Å)", "energy_meV_per_magnetic_atom": -47}, {"order": "spins opposed in 2/3 of the Ru–Ru pairs at 5.19 Å and 1/3 at 5.84 Å", "energy_meV_per_magnetic_atom": -47}, {"order": "spins opposed in none of the Ru–Ru pairs at 5.19 Å and all at 5.84 Å", "energy_meV_per_magnetic_atom": -8.4}, {"order": "spins opposed in none of the Ru–Ru pairs at 5.19 Å and half at 5.84 Å", "energy_meV_per_magnetic_atom": -3.8}, {"order": "parallel spins", "energy_meV_per_magnetic_atom": 0}]}, "ground_state": {"method": "r²SCAN", "program": "dft", "energy_above_hull_meV_per_atom": 0}, "notes_on_the_results": {"notes": ["By their coarse meshes of k-points, the list's energies can be several meV off.", "Spins are opposed in 2/3 of the Ru–Ru pairs at 5.19 Å and in 2/3 at 5.83 Å. The spins form alternating (110) layers, 2.6 Å apart.", "This is the lowest state found from ten collinear starts. The list's distances and energies, per Ru, are from rougher runs with fewer k-points, on the structure relaxed from parallel spins. With the two compared states relaxed and with the full k-points, this state lies 49 meV per Ru below parallel spins. The list leaves out the state without moments, which lies at +579.", "By our own fit to the orders' energies, the Ru–Ru pairs at 5.19 Å favour opposed spins, yet this order has 1/3 of them parallel. So a non-collinear order, which this search leaves out, is likely to be lower.", "In its magnetic order, a distortion shifts atoms by up to 0.02 Å, which is averaged out in the structure that is given.", "The ground state's band edges weren't searched for again with spin–orbit coupling, so its gap with that may be too wide.", "Without a U, the gap in r²SCAN of a compound with moments on an open d shell can be several times too narrow."]}}